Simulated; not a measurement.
{"formula": "NaCuPd2F8", "space_group": "P-1", "property": "effective masses", "method": {"name": "r²SCAN without spin–orbit coupling or phonons, as the bare bands' conductivity masses, averaged over each edge's carriers at 300 K", "program": "The DFT code and BoltzTraP2 26.3.1"}, "notes": ["A carrier's mass is the harmonic mean over directions.", "The distance to the next band is the least at one k-point, among the states within 0.1 eV of the edge.", "The moments are held in their order, which a real crystal may have lost at 300 K. Another order, even of nearly the same energy, can halve or double a heavy mass.", "Values are capped at 50 mₑ. A heavier mass is only rough, and the interpolation's noise can make it far too light.", "The remaining notes are on the crystal's structure and ground state.", "r²SCAN can choose the wrong magnetic order, or give one to a crystal that really has none."], "caution": "Some of these results are doubtful; see the notes after them.", "values": {"electron_mass_mₑ": 15, "electron_masses_by_direction_mₑ": {"along [101]": 6.5, "at 15° from b": 26, "at 23° from [11−1]": "over 50"}, "electron_density_of_states_mass_mₑ": 14, "effective_density_of_conduction_states_at_300_K_per_cm3": 1.3e+21, "distance_to_the_next_conduction_band_of_its_spin_eV": 0.18, "hole_mass_mₑ": 20, "hole_masses_by_direction_mₑ": {"at 8° from [111]": 9.1, "at 14° from [11−1]": 38, "at 13° from [1−10]": "over 50"}, "hole_density_of_states_mass_mₑ": 13, "effective_density_of_valence_states_at_300_K_per_cm3": 1.1e+21, "distance_to_the_next_valence_band_of_its_spin_eV": 0.29}, "structure": {"cell": {"a": 4.673, "b": 4.806, "c": 6.971, "alpha": 84.02, "beta": 88.62, "gamma": 87.86}, "sites": [["Na", "1a", 0, 0, 0], ["Cu", "1b", 0, 0, 0.5], ["Pd", "2i", 0.4954, 0.4792, 0.2588], ["F", "2i", 0.1805, 0.8051, 0.7276], ["F", "2i", 0.1946, 0.7694, 0.2663], ["F", "2i", 0.3007, 0.265, 0.4848], ["F", "2i", 0.3305, 0.3166, 0.9682]], "relaxed_in": "r²SCAN", "starting_structure": "a calculated one from the Alexandria database"}, "ground_state": {"method": "r²SCAN", "program": "dft", "energy_above_hull_meV_per_atom": 54, "magnetic_order": "antiferromagnetic"}, "notes_on_the_results": {"notes": ["Electrons: 6.55 mₑ along [101], 25.7 at 15° from b and 130 at 23° from [11−1], with a harmonic mean of 15.1. Their density-of-states mass, with all bands and valleys, is 13.8 mₑ. At the edge's own wavevector, the next band of its spin lies 0.31 eV higher. Among the states within 0.1 eV of the edge, that vertical distance falls to about 0.18 eV.", "Holes: 9.07 mₑ at 8° from [111], 37.7 at 14° from [11−1] and 94 at 13° from [1−10], with a harmonic mean of 20.3. Their density-of-states mass, with all bands and valleys, is 12.6 mₑ. At the edge's own wavevector, the next band of its spin lies 0.50 eV lower. Among the states within 0.1 eV of the edge, that vertical distance falls to about 0.29 eV.", "The gap of these bands, 0.40 eV, is well under HSE06's, 1.00, but HSE06 can overstate the gaps of such compounds, so either may be the nearer.", "The magnetic cell is twice as large as the crystal's primitive cell. That folds the bands, so the next band can be the same one, brought from another wavevector.", "The remaining notes are on the crystal's structure and ground state.", "The crystal's relaxation began in space group C2/m with 12 atoms in the primitive cell, and didn't keep that symmetry.", "Without a U, the gap in r²SCAN of a compound with moments on an open d shell can be several times too narrow."], "on_the_method": {"known_error": "We have no test on magnets or on bands as narrow as its electrons' and holes', whose masses depend strongly on the functional, and whose real carriers often hop as small polarons."}}, "run_times": {"this_property": ["r²SCAN single point with band energies, 5 runs (24 atoms, 288 k-points, spin-polarised): from 76 s (bands at 1 k-point) to 4.4 min (bands at 320 k-points) on 16 vCPUs (Intel Xeon), summing to 13 min.", "BoltzTraP2, band interpolation and Boltzmann transport (24 atoms, 10 bands, 334 irreducible k-points): 4 s on 4 vCPUs (AMD EPYC).", "Together these used 3.4 vCPU-hours."]}}